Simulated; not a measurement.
{"material": "amorphous MgO on Ge", "family": "amorphous insulators on silicon, germanium and other cubic channels", "design": {"channel": "Ge", "host": "Mg", "guest": null, "share": 0.3, "nitrogen": 0}, "what": "one periodic stack of amorphous MgO and Ge(001), with two interfaces", "formula": "Mg80Ge88O96", "method": "A stack is periodic, with two abrupt interfaces on Ge(001), and has no native oxide, interlayer, hydrogen or fixed charge. The insulator has just enough extra anions to take the electrons of the faces' cut bonds. The insulator was melted and quenched between the faces by the learned potential PET-MAD, with every mass set to 25 u, under restraints that keep the channel whole, its back bonds free of anions, the anions apart and the film unpolarised. Then r²SCAN relaxed it for up to about eight steps at one k-point, with the channel's inner planes held, and lined up the two sides by the potentials at their atoms. The insulator's edges are medians over 6 cells of the glass alone, which PET-MAD quenched and r²SCAN relaxed. They are from PBE0 with 1/ε∞ of exact exchange, in one snapshot of PET-MAD's zero-point and 300 K vibrations. The channel's edges are HSE06's at r²SCAN's lattice, with the valence edge raised as spin–orbit coupling raises r²SCAN's. The code is our DFT code, but for the channel's lattice and spin–orbit shift and the glass's ε∞, which are VASP's.", "check_against_measurements": {"summary": "This method failed its check, against internal photoemission from one group on 12 channels and photoemission from seven groups on silicon. Between channels, a change in the insulator's conduction edge over the channel's valence edge was 0.68 eV off (root mean square), where 0.5 was allowed and predicting no change gives 0.70. A change of insulator was 0.69 eV off for electrons, against 0.64, and 0.87 for holes, against 0.92. Without silica, both were about twice as far off as predicting no change. Against internal photoemission, the conduction edges of insulators other than silica lay 0.5 eV too low on silicon, on average, and 0.5 eV too high on germanium. Barriers for holes were 0.7 eV too high on average, and Al₂O₃'s and HfO₂'s on silicon 0.9 to 2.3 eV too high. Nine of the alloy channels weren't compared, SiGe among them. The channel's gap, which the barrier for electrons subtracts, is unchecked, as are the density, the permittivity and the bonds.", "properties": {}}, "caveats": ["The potential feels no long-range field, and it sets where the ions near the interface end up, and so the interface's dipole. Melting eight pairs again in r²SCAN moved their mean barriers by up to 0.7 eV, and the standard errors leave that out.", "A stack has a gap if r²SCAN gives it over 0.3 eV at its one k-point. The others are averaged in, and the mean is unsound if they are the majority.", "By our own rule, a cell is partly crystallised if its cations' strongest Bragg peak is over half a perfect crystal's. Glassy ones have 0.15 to 0.4 of it, and some lie between.", "The hybrid's gaps of these glasses can miss those of real films by about 2 eV either way. Silica's is 9.9 eV against a measured 8.9 (Afanas'ev and Stesmans, 2000)."], "this_stack": {"electron_barrier_ev": 1.98, "hole_barrier_ev": 3.063, "r2scan_gap_at_one_k_point_ev": 0.907}, "mean_of_all_stacks": {"electron_barrier_ev": 2.415, "hole_barrier_ev": 2.627, "percent_with_a_gap": 100.0}, "partly_crystallised": false, "strongest_bragg_peak_of_the_cations": 0.206, "mean_atom_of_the_channel_faces": {"bonds_to_insulator_anions": 2.125, "bonds_to_insulator_cations": 0.375, "bonds_along_the_face": 0.0, "share_with_under_four_bonds": 0.0}, "largest_force_left_ev_angstrom": 0.112, "quench_ps": 14.7, "structure_from_learned_potential": {"lattice_angstrom": [[11.361, 0.0, 0.0], [0.0, 11.361, 0.0], [0.0, 0.0, 32.646]], "sites_fractional": [["Ge", 0.0407, 0.0133, 0.4315], ["Ge", 0.2431, 0.2352, 0.431], ["Ge", 0.0195, 0.5145, 0.4433], ["Ge", 0.2545, 0.7291, 0.4297], ["Ge", 0.5114, 0.0231, 0.4414], ["Ge", 0.7759, 0.2846, 0.4462], ["Ge", 0.5314, 0.5216, 0.4363], ["Ge", 0.7205, 0.7499, 0.4372], ["Ge", 0.123, 0.3802, 0.3939], ["Ge", 0.3772, 0.1168, 0.3909], ["Ge", 0.1397, 0.8715, 0.388], ["Ge", 0.3879, 0.6148, 0.389], ["Ge", 0.6436, 0.3804, 0.3941], ["Ge", 0.8739, 0.1286, 0.3992], ["Ge", 0.6207, 0.8888, 0.3927], ["Ge", 0.8754, 0.6295, 0.3989], ["Ge", 0.9975, 0.2508, 0.3512], ["Ge", 0.2551, 0.0012, 0.3457], ["Ge", 0.9978, 0.7494, 0.3503], ["Ge", 0.2502, 0.4972, 0.3484], ["Ge", 0.5046, 0.2533, 0.3511], ["Ge", 0.7539, 0.0059, 0.3506], ["Ge", 0.5039, 0.755, 0.3485], ["Ge", 0.759, 0.5063, 0.3494], ["Ge", 0.125, 0.125, 0.3045], ["Ge", 0.375, 0.375, 0.3045], ["Ge", 0.125, 0.625, 0.3045], ["Ge", 0.375, 0.875, 0.3045], ["Ge", 0.625, 0.125, 0.3045], ["Ge", 0.875, 0.375, 0.3045], ["Ge", 0.625, 0.625, 0.3045], ["Ge", 0.875, 0.875, 0.3045], ["Ge", 0.0, 0.0, 0.261], ["Ge", 0.25, 0.25, 0.261], ["Ge", 0.0, 0.5, 0.261], ["Ge", 0.25, 0.75, 0.261], ["Ge", 0.5, 0.0, 0.261], ["Ge", 0.75, 0.25, 0.261], ["Ge", 0.5, 0.5, 0.261], ["Ge", 0.75, 0.75, 0.261], ["Ge", 0.125, 0.375, 0.2175], ["Ge", 0.375, 0.125, 0.2175], ["Ge", 0.125, 0.875, 0.2175], ["Ge", 0.375, 0.625, 0.2175], ["Ge", 0.625, 0.375, 0.2175], ["Ge", 0.875, 0.125, 0.2175], ["Ge", 0.625, 0.875, 0.2175], ["Ge", 0.875, 0.625, 0.2175], ["Ge", 0.0, 0.25, 0.174], ["Ge", 0.25, 0.0, 0.174], ["Ge", 0.0, 0.75, 0.174], ["Ge", 0.25, 0.5, 0.174], ["Ge", 0.5, 0.25, 0.174], ["Ge", 0.75, 0.0, 0.174], ["Ge", 0.5, 0.75, 0.174], ["Ge", 0.75, 0.5, 0.174], ["Ge", 0.125, 0.125, 0.1305], ["Ge", 0.375, 0.375, 0.1305], ["Ge", 0.125, 0.625, 0.1305], ["Ge", 0.375, 0.875, 0.1305], ["Ge", 0.625, 0.125, 0.1305], ["Ge", 0.875, 0.375, 0.1305], ["Ge", 0.625, 0.625, 0.1305], ["Ge", 0.875, 0.875, 0.1305], ["Ge", 0.001, 0.0014, 0.0837], ["Ge", 0.2496, 0.2504, 0.0862], ["Ge", 0.9974, 0.5061, 0.0896], ["Ge", 0.2487, 0.7543, 0.0834], ["Ge", 0.4946, 0.0068, 0.0886], ["Ge", 0.748, 0.2528, 0.0877], ["Ge", 0.4955, 0.5062, 0.0854], ["Ge", 0.7502, 0.7517, 0.0871], ["Ge", 0.1254, 0.3896, 0.0475], ["Ge", 0.3879, 0.1392, 0.0429], ["Ge", 0.1317, 0.8871, 0.0365], ["Ge", 0.3799, 0.6339, 0.0377], ["Ge", 0.6251, 0.3814, 0.0455], ["Ge", 0.8744, 0.1353, 0.0428], ["Ge", 0.6261, 0.8854, 0.0478], ["Ge", 0.8833, 0.6337, 0.0451], ["Ge", 0.9853, 0.2868, 0.0044], ["Ge", 0.2854, 0.0019, 0.9951], ["Ge", 0.0159, 0.7373, 0.9969], ["Ge", 0.2291, 0.5205, 0.9984], ["Ge", 0.5284, 0.2523, 0.9944], ["Ge", 0.7255, 0.0264, 0.0035], ["Ge", 0.4965, 0.7906, 0.9991], ["Ge", 0.7706, 0.4943, 0.0058], ["O", 0.5286, 0.6979, 0.5438], ["Mg", 0.5936, 0.6175, 0.9232], ["Mg", 0.451, 0.6917, 0.8479], ["Mg", 0.1725, 0.1664, 0.7387], ["O", 0.0764, 0.9092, 0.6055], ["O", 0.9284, 0.7744, 0.7405], ["O", 0.869, 0.8178, 0.5533], ["Mg", 0.2775, 0.4898, 0.6027], ["O", 0.9942, 0.973, 0.6847], ["O", 0.3114, 0.0488, 0.8479], ["Mg", 0.495, 0.5967, 0.7067], ["Mg", 0.3768, 0.3692, 0.7539], ["O", 0.452, 0.9733, 0.7655], ["Mg", 0.8457, 0.5467, 0.6018], ["O", 0.6858, 0.1851, 0.5868], ["O", 0.8742, 0.3455, 0.5654], ["O", 0.6151, 0.4598, 0.8905], ["O", 0.4253, 0.6355, 0.9047], ["Mg", 0.1454, 0.0365, 0.814], ["O", 0.4713, 0.9566, 0.4893], ["Mg", 0.3933, 0.0071, 0.6398], ["Mg", 0.3075, 0.7189, 0.6672], ["Mg", 0.0629, 0.6869, 0.7236], ["O", 0.1779, 0.9891, 0.7527], ["O", 0.4768, 0.9358, 0.5913], ["O", 0.7415, 0.6822, 0.6174], ["Mg", 0.4733, 0.5284, 0.5361], ["O", 0.6073, 0.1593, 0.7344], ["Mg", 0.7549, 0.467, 0.69], ["O", 0.1233, 0.7307, 0.5353], ["Mg", 0.1047, 0.485, 0.7665], ["O", 0.7174, 0.2898, 0.4978], ["Mg", 0.722, 0.432, 0.5347], ["Mg", 0.7199, 0.8578, 0.9222], ["O", 0.5117, 0.1382, 0.6444], ["Mg", 0.1246, 0.701, 0.9178], ["Mg", 0.402, 0.81, 0.9149], ["Mg", 0.7048, 0.558, 0.8485], ["Mg", 0.2939, 0.6326, 0.7753], ["Mg", 0.5267, 0.2719, 0.5907], ["O", 0.8096, 0.1709, 0.6697], ["Mg", 0.8152, 0.9841, 0.6829], ["Mg", 0.6237, 0.3139, 0.7617], ["O", 0.5952, 0.1056, 0.9868], ["Mg", 0.6794, 0.1526, 0.9296], ["Mg", 0.8355, 0.0017, 0.8027], ["Mg", 0.4033, 0.9186, 0.822], ["O", 0.5882, 0.6662, 0.4545], ["O", 0.0606, 0.5192, 0.7102], ["Mg", 0.9719, 0.8832, 0.8654], ["O", 0.8222, 0.24, 0.9055], ["Mg", 0.1624, 0.058, 0.594], ["O", 0.8858, 0.4408, 0.6493], ["O", 0.6898, 0.389, 0.8139], ["O", 0.3271, 0.7603, 0.8139], ["O", 0.3301, 0.2849, 0.4712], ["Mg", 0.1349, 0.9018, 0.6637], ["O", 0.5757, 0.7775, 0.9523], ["Mg", 0.9767, 0.3313, 0.9143], ["Mg", 0.8746, 0.7926, 0.6122], ["Mg", 0.4323, 0.1779, 0.8489], ["O", 0.1271, 0.4242, 0.6277], ["Mg", 0.1974, 0.5972, 0.5087], ["O", 0.1295, 0.7271, 0.6704], ["O", 0.413, 0.2677, 0.9584], ["O", 0.906, 0.3706, 0.4593], ["O", 0.2537, 0.4407, 0.9537], ["Mg", 0.7594, 0.7705, 0.7432], ["O", 0.7189, 0.7047, 0.8868], ["O", 0.8035, 0.9384, 0.8719], ["O", 0.6356, 0.3076, 0.9561], ["Mg", 0.4023, 0.0393, 0.541], ["Mg", 0.9747, 0.3736, 0.5151], ["Mg", 0.634, 0.0312, 0.609], ["Mg", 0.8575, 0.2068, 0.7279], ["O", 0.8783, 0.3904, 0.9823], ["O", 0.4637, 0.2678, 0.7965], ["O", 0.7491, 0.8164, 0.4844], ["O", 0.5215, 0.4543, 0.741], ["Mg", 0.176, 0.7239, 0.8407], ["Mg", 0.8769, 0.9171, 0.5064], ["Mg", 0.5086, 0.2692, 0.4901], ["O", 0.6513, 0.3735, 0.6541], ["O", 0.262, 0.116, 0.6349], ["Mg", 0.0599, 0.5767, 0.6496], ["O", 0.7643, 0.0004, 0.9517], ["O", 0.5825, 0.1939, 0.8791], ["O", 0.2912, 0.6726, 0.6079], ["O", 0.8925, 0.4822, 0.8947], ["Mg", 0.2843, 0.3132, 0.5282], ["Mg", 0.3544, 0.2429, 0.6579], ["O", 0.3581, 0.6886, 0.7246], ["O", 0.9088, 0.0742, 0.5308], ["O", 0.3019, 0.4868, 0.5411], ["O", 0.5846, 0.1523, 0.454], ["Mg", 0.1805, 0.8709, 0.5097], ["Mg", 0.7287, 0.2552, 0.8508], ["O", 0.1789, 0.5823, 0.8768], ["Mg", 0.8742, 0.6488, 0.9072], ["Mg", 0.5116, 0.3295, 0.9124], ["Mg", 0.4424, 0.1404, 0.7523], ["Mg", 0.3113, 0.5046, 0.901], ["Mg", 0.9604, 0.6665, 0.5386], ["O", 0.6752, 0.6269, 0.7146], ["O", 0.014, 0.1506, 0.6072], ["Mg", 0.0346, 0.5014, 0.8583], ["O", 0.0316, 0.234, 0.7098], ["O", 0.0948, 0.3339, 0.8714], ["O", 0.963, 0.7545, 0.9457], ["Mg", 0.7533, 0.4065, 0.9258], ["O", 0.987, 0.6512, 0.6024], ["O", 0.2266, 0.827, 0.8968], ["O", 0.0344, 0.9358, 0.4792], ["O", 0.1579, 0.6159, 0.447], ["Mg", 0.9501, 0.725, 0.7988], ["O", 0.7071, 0.8811, 0.7892], ["Mg", 0.6758, 0.8357, 0.8441], ["Mg", 0.6358, 0.5621, 0.77], ["O", 0.5104, 0.8505, 0.8647], ["O", 0.064, 0.2562, 0.9595], ["O", 0.3091, 0.767, 0.4799], ["Mg", 0.3235, 0.8899, 0.7349], ["Mg", 0.7934, 0.1947, 0.5419], ["O", 0.4013, 0.3838, 0.6258], ["Mg", 0.9976, 0.9398, 0.7442], ["O", 0.9926, 0.9122, 0.8066], ["O", 0.1523, 0.2076, 0.7979], ["O", 0.8077, 0.5758, 0.5419], ["Mg", 0.6543, 0.7371, 0.6645], ["O", 0.2446, 0.076, 0.9501], ["Mg", 0.2098, 0.0008, 0.8969], ["Mg", 0.7136, 0.7189, 0.5492], ["Mg", 0.2397, 0.2591, 0.95], ["Mg", 0.4839, 0.7821, 0.4933], ["O", 0.4325, 0.2138, 0.5428], ["O", 0.2661, 0.4583, 0.7862], ["O", 0.1326, 0.1318, 0.4536], ["O", 0.3281, 0.2348, 0.7197], ["O", 0.3802, 0.8813, 0.9748], ["Mg", 0.0078, 0.2609, 0.8237], ["O", 0.8442, 0.0422, 0.7447], ["O", 0.5837, 0.4371, 0.5699], ["O", 0.7922, 0.614, 0.7966], ["Mg", 0.6345, 0.2113, 0.6778], ["O", 0.1157, 0.6591, 0.7828], ["Mg", 0.4495, 0.7522, 0.5951], ["O", 0.5454, 0.5841, 0.8192], ["Mg", 0.63, 0.981, 0.7464], ["O", 0.9924, 0.7122, 0.862], ["O", 0.6839, 0.8765, 0.7004], ["O", 0.5016, 0.6533, 0.649], ["O", 0.5191, 0.451, 0.4841], ["O", 0.377, 0.3572, 0.8707], ["Mg", 0.7909, 0.2944, 0.623], ["O", 0.7828, 0.3634, 0.7373], ["O", 0.9917, 0.4261, 0.8047], ["Mg", 0.1354, 0.7485, 0.5942], ["Mg", 0.5159, 0.4161, 0.8342], ["Mg", 0.9267, 0.0052, 0.5877], ["O", 0.728, 0.5594, 0.9593], ["O", 0.8611, 0.1647, 0.8268], ["Mg", 0.9906, 0.1303, 0.6644], ["Mg", 0.2321, 0.3373, 0.8321], ["O", 0.0314, 0.5267, 0.4989], ["O", 0.0539, 0.0333, 0.8758], ["O", 0.222, 0.0214, 0.5378], ["Mg", 0.0827, 0.1136, 0.5135], ["O", 0.3127, 0.892, 0.6744], ["Mg", 0.0291, 0.3792, 0.6796], ["Mg", 0.5449, 0.4858, 0.6264], ["O", 0.792, 0.9502, 0.6222], ["Mg", 0.8935, 0.0932, 0.8831], ["Mg", 0.8382, 0.4473, 0.7851], ["O", 0.1118, 0.2784, 0.5349], ["Mg", 0.0458, 0.3104, 0.5903], ["O", 0.1347, 0.6386, 0.9778]]}, "structure_after_r2scan": {"lattice_angstrom": [[11.361, 0.0, 0.0], [0.0, 11.361, 0.0], [0.0, 0.0, 32.646]], "sites_fractional": [["Ge", 0.0331, 0.0067, 0.4294], ["Ge", 0.2335, 0.2291, 0.4293], ["Ge", 0.012, 0.5084, 0.4405], ["Ge", 0.2468, 0.7238, 0.4282], ["Ge", 0.5053, 0.0173, 0.4392], ["Ge", 0.7706, 0.2778, 0.4426], ["Ge", 0.5245, 0.515, 0.4342], ["Ge", 0.7142, 0.7432, 0.4342], ["Ge", 0.1181, 0.3763, 0.393], ["Ge", 0.3704, 0.1138, 0.3903], ["Ge", 0.1357, 0.8686, 0.3869], ["Ge", 0.3818, 0.6122, 0.388], ["Ge", 0.6379, 0.376, 0.3927], ["Ge", 0.8691, 0.1221, 0.398], ["Ge", 0.6167, 0.8842, 0.3911], ["Ge", 0.8707, 0.6251, 0.3981], ["Ge", 0.9944, 0.2469, 0.3502], ["Ge", 0.2522, 0.9982, 0.3446], ["Ge", 0.9942, 0.7462, 0.3493], ["Ge", 0.2459, 0.4938, 0.3474], ["Ge", 0.5004, 0.2491, 0.3502], ["Ge", 0.7504, 0.0022, 0.3491], ["Ge", 0.4999, 0.7511, 0.3475], ["Ge", 0.7554, 0.5029, 0.3484], ["Ge", 0.125, 0.125, 0.3045], ["Ge", 0.375, 0.375, 0.3045], ["Ge", 0.125, 0.625, 0.3045], ["Ge", 0.375, 0.875, 0.3045], ["Ge", 0.625, 0.125, 0.3045], ["Ge", 0.875, 0.375, 0.3045], ["Ge", 0.625, 0.625, 0.3045], ["Ge", 0.875, 0.875, 0.3045], ["Ge", 0.0, 0.0, 0.261], ["Ge", 0.25, 0.25, 0.261], ["Ge", 0.0, 0.5, 0.261], ["Ge", 0.25, 0.75, 0.261], ["Ge", 0.5, 0.0, 0.261], ["Ge", 0.75, 0.25, 0.261], ["Ge", 0.5, 0.5, 0.261], ["Ge", 0.75, 0.75, 0.261], ["Ge", 0.125, 0.375, 0.2175], ["Ge", 0.375, 0.125, 0.2175], ["Ge", 0.125, 0.875, 0.2175], ["Ge", 0.375, 0.625, 0.2175], ["Ge", 0.625, 0.375, 0.2175], ["Ge", 0.875, 0.125, 0.2175], ["Ge", 0.625, 0.875, 0.2175], ["Ge", 0.875, 0.625, 0.2175], ["Ge", 0.0, 0.25, 0.174], ["Ge", 0.25, 0.0, 0.174], ["Ge", 0.0, 0.75, 0.174], ["Ge", 0.25, 0.5, 0.174], ["Ge", 0.5, 0.25, 0.174], ["Ge", 0.75, 0.0, 0.174], ["Ge", 0.5, 0.75, 0.174], ["Ge", 0.75, 0.5, 0.174], ["Ge", 0.125, 0.125, 0.1305], ["Ge", 0.375, 0.375, 0.1305], ["Ge", 0.125, 0.625, 0.1305], ["Ge", 0.375, 0.875, 0.1305], ["Ge", 0.625, 0.125, 0.1305], ["Ge", 0.875, 0.375, 0.1305], ["Ge", 0.625, 0.625, 0.1305], ["Ge", 0.875, 0.875, 0.1305], ["Ge", 0.001, 0.999, 0.0837], ["Ge", 0.251, 0.2472, 0.0863], ["Ge", 0.9987, 0.5038, 0.0895], ["Ge", 0.2488, 0.7518, 0.0832], ["Ge", 0.496, 0.0038, 0.0883], ["Ge", 0.7482, 0.2509, 0.0875], ["Ge", 0.4972, 0.5034, 0.0857], ["Ge", 0.7516, 0.7486, 0.0872], ["Ge", 0.1232, 0.3827, 0.0472], ["Ge", 0.3846, 0.1315, 0.0419], ["Ge", 0.1282, 0.8804, 0.0356], ["Ge", 0.3784, 0.6277, 0.0375], ["Ge", 0.6213, 0.3744, 0.0444], ["Ge", 0.8715, 0.1291, 0.0419], ["Ge", 0.6241, 0.8775, 0.0472], ["Ge", 0.8802, 0.6262, 0.0442], ["Ge", 0.9819, 0.2808, 0.004], ["Ge", 0.2815, 0.9926, 0.9943], ["Ge", 0.014, 0.7271, 0.9962], ["Ge", 0.2276, 0.5116, 0.9984], ["Ge", 0.5253, 0.2416, 0.994], ["Ge", 0.723, 0.0163, 0.0029], ["Ge", 0.4932, 0.7833, 0.9984], ["Ge", 0.7672, 0.4864, 0.0051], ["O", 0.5192, 0.6863, 0.5415], ["Mg", 0.5871, 0.6026, 0.9218], ["Mg", 0.4415, 0.6745, 0.8467], ["Mg", 0.1609, 0.1478, 0.7365], ["O", 0.0655, 0.8929, 0.6026], ["O", 0.9185, 0.7549, 0.7379], ["O", 0.858, 0.806, 0.551], ["Mg", 0.2663, 0.474, 0.6008], ["O", 0.9818, 0.9543, 0.6817], ["O", 0.3031, 0.0313, 0.8462], ["Mg", 0.4834, 0.5784, 0.7049], ["Mg", 0.366, 0.3502, 0.7528], ["O", 0.4406, 0.9535, 0.7634], ["Mg", 0.835, 0.5285, 0.5984], ["O", 0.6745, 0.1704, 0.5835], ["O", 0.8626, 0.3353, 0.5635], ["O", 0.6091, 0.4441, 0.8892], ["O", 0.4187, 0.6203, 0.904], ["Mg", 0.1355, 0.0179, 0.8118], ["O", 0.4663, 0.9496, 0.4869], ["Mg", 0.3824, 0.9909, 0.6375], ["Mg", 0.2963, 0.7011, 0.6647], ["Mg", 0.0548, 0.6688, 0.7216], ["O", 0.1668, 0.9703, 0.7501], ["O", 0.465, 0.9213, 0.5882], ["O", 0.7315, 0.666, 0.6145], ["Mg", 0.4616, 0.5173, 0.5343], ["O", 0.5945, 0.1407, 0.7326], ["Mg", 0.7438, 0.4492, 0.688], ["O", 0.1123, 0.7184, 0.5325], ["Mg", 0.0938, 0.4664, 0.7649], ["O", 0.7161, 0.2813, 0.4944], ["Mg", 0.7079, 0.4214, 0.5317], ["Mg", 0.7114, 0.8433, 0.9211], ["O", 0.5013, 0.122, 0.6417], ["Mg", 0.1207, 0.6861, 0.9174], ["Mg", 0.3961, 0.795, 0.9141], ["Mg", 0.6961, 0.5423, 0.8468], ["Mg", 0.2841, 0.6142, 0.7736], ["Mg", 0.515, 0.2562, 0.5884], ["O", 0.7968, 0.1534, 0.6673], ["Mg", 0.8028, 0.9653, 0.6808], ["Mg", 0.6124, 0.2944, 0.7605], ["O", 0.5929, 0.0948, 0.9863], ["Mg", 0.6736, 0.1393, 0.9291], ["Mg", 0.8252, 0.9856, 0.8004], ["Mg", 0.3932, 0.8998, 0.8201], ["O", 0.5828, 0.6593, 0.451], ["O", 0.0499, 0.5007, 0.7084], ["Mg", 0.9616, 0.866, 0.8628], ["O", 0.8168, 0.2239, 0.9048], ["Mg", 0.1505, 0.0422, 0.5918], ["O", 0.8755, 0.4256, 0.6471], ["O", 0.6799, 0.3708, 0.8123], ["O", 0.3169, 0.7411, 0.8125], ["O", 0.3201, 0.2789, 0.4694], ["Mg", 0.1232, 0.8837, 0.6611], ["O", 0.5684, 0.7645, 0.9511], ["Mg", 0.9703, 0.3153, 0.9129], ["Mg", 0.8654, 0.777, 0.61], ["Mg", 0.4244, 0.1602, 0.8485], ["O", 0.1155, 0.4081, 0.625], ["Mg", 0.1871, 0.5846, 0.5068], ["O", 0.1177, 0.7087, 0.6675], ["O", 0.4083, 0.2552, 0.9581], ["O", 0.9028, 0.3611, 0.4543], ["O", 0.2503, 0.4307, 0.9537], ["Mg", 0.7492, 0.7502, 0.7418], ["O", 0.7116, 0.6889, 0.8854], ["O", 0.7939, 0.9219, 0.8707], ["O", 0.6307, 0.2945, 0.9551], ["Mg", 0.3914, 0.0276, 0.5388], ["Mg", 0.962, 0.3636, 0.5122], ["Mg", 0.6234, 0.0171, 0.6067], ["Mg", 0.8459, 0.1888, 0.7255], ["O", 0.8725, 0.3808, 0.9819], ["O", 0.4527, 0.2489, 0.7955], ["O", 0.7404, 0.8123, 0.4806], ["O", 0.5101, 0.4354, 0.7394], ["Mg", 0.1657, 0.7056, 0.8392], ["Mg", 0.8681, 0.9057, 0.5039], ["Mg", 0.4965, 0.2616, 0.4874], ["O", 0.6401, 0.3566, 0.6517], ["O", 0.2516, 0.0994, 0.6323], ["Mg", 0.0444, 0.5589, 0.6473], ["O", 0.7588, 0.9851, 0.951], ["O", 0.5756, 0.1785, 0.8783], ["O", 0.2817, 0.6567, 0.605], ["O", 0.8869, 0.4665, 0.894], ["Mg", 0.272, 0.3006, 0.5266], ["Mg", 0.3432, 0.2259, 0.6561], ["O", 0.3455, 0.6698, 0.7223], ["O", 0.8986, 0.0623, 0.528], ["O", 0.2908, 0.4738, 0.5388], ["O", 0.5758, 0.1493, 0.4507], ["Mg", 0.17, 0.8592, 0.5077], ["Mg", 0.722, 0.2397, 0.85], ["O", 0.1705, 0.5658, 0.8762], ["Mg", 0.8681, 0.634, 0.9057], ["Mg", 0.506, 0.3148, 0.9117], ["Mg", 0.4308, 0.1213, 0.7513], ["Mg", 0.3045, 0.4899, 0.9], ["Mg", 0.949, 0.6551, 0.5359], ["O", 0.6636, 0.6073, 0.7125], ["O", 0.0015, 0.1351, 0.6044], ["Mg", 0.0271, 0.4844, 0.8568], ["O", 0.0204, 0.2151, 0.7071], ["O", 0.0875, 0.3161, 0.8698], ["O", 0.9595, 0.7376, 0.9449], ["Mg", 0.7473, 0.3933, 0.9253], ["O", 0.976, 0.634, 0.599], ["O", 0.2221, 0.8115, 0.8965], ["O", 0.0262, 0.9259, 0.4764], ["O", 0.1509, 0.6088, 0.4446], ["Mg", 0.9404, 0.7072, 0.7965], ["O", 0.6976, 0.8632, 0.7874], ["Mg", 0.6671, 0.8191, 0.8426], ["Mg", 0.6245, 0.5426, 0.7683], ["O", 0.5018, 0.8335, 0.8628], ["O", 0.0596, 0.2481, 0.959], ["O", 0.3027, 0.7606, 0.478], ["Mg", 0.3119, 0.872, 0.7323], ["Mg", 0.7839, 0.1834, 0.5393], ["O", 0.3896, 0.3666, 0.6234], ["Mg", 0.9857, 0.9214, 0.7416], ["O", 0.9806, 0.8946, 0.8041], ["O", 0.1422, 0.1891, 0.7957], ["O", 0.7966, 0.5633, 0.5381], ["Mg", 0.6442, 0.7178, 0.6624], ["O", 0.2395, 0.0645, 0.9488], ["Mg", 0.2019, 0.9846, 0.8958], ["Mg", 0.7028, 0.7046, 0.5495], ["Mg", 0.2354, 0.2487, 0.9495], ["Mg", 0.4786, 0.7749, 0.4914], ["O", 0.4214, 0.2019, 0.5398], ["O", 0.2554, 0.4396, 0.7848], ["O", 0.1218, 0.1267, 0.4513], ["O", 0.3176, 0.2161, 0.718], ["O", 0.3776, 0.8737, 0.9743], ["Mg", 0.9991, 0.2433, 0.8222], ["O", 0.833, 0.0247, 0.7424], ["O", 0.5712, 0.4233, 0.5674], ["O", 0.7818, 0.596, 0.7942], ["Mg", 0.6218, 0.1948, 0.6762], ["O", 0.106, 0.64, 0.7811], ["Mg", 0.4388, 0.7384, 0.593], ["O", 0.5358, 0.5665, 0.8179], ["Mg", 0.6185, 0.9612, 0.7444], ["O", 0.9837, 0.6954, 0.8598], ["O", 0.6731, 0.8562, 0.6984], ["O", 0.491, 0.6354, 0.6468], ["O", 0.5122, 0.4438, 0.482], ["O", 0.3691, 0.3397, 0.8701], ["Mg", 0.7785, 0.2777, 0.621], ["O", 0.7709, 0.3452, 0.7353], ["O", 0.9807, 0.408, 0.8033], ["Mg", 0.125, 0.7315, 0.5918], ["Mg", 0.5078, 0.3986, 0.8334], ["Mg", 0.9136, 0.9892, 0.5848], ["O", 0.7213, 0.5463, 0.9581], ["O", 0.8524, 0.1477, 0.8256], ["Mg", 0.9775, 0.1118, 0.6617], ["Mg", 0.2248, 0.3171, 0.8305], ["O", 0.0217, 0.516, 0.4959], ["O", 0.0459, 0.0143, 0.8738], ["O", 0.2109, 0.0103, 0.5352], ["Mg", 0.0714, 0.1033, 0.5114], ["O", 0.3021, 0.8743, 0.6716], ["Mg", 0.0192, 0.3612, 0.6774], ["Mg", 0.5329, 0.4685, 0.6244], ["O", 0.7796, 0.9339, 0.6198], ["Mg", 0.8857, 0.0756, 0.8816], ["Mg", 0.8275, 0.4287, 0.7833], ["O", 0.0987, 0.268, 0.532], ["Mg", 0.0323, 0.2959, 0.5878], ["O", 0.1344, 0.6298, 0.9779]]}, "definitions": "The barrier for holes is the channel's valence edge less the insulator's, and that for electrons is the insulator's conduction edge less the channel's. By our own rule, the glass's valence edge passes over one filled level for every 20 anions, which in oxides usually puts it 0.2 to 0.7 eV under the highest, and with nitrogen can put it further. Its conduction edge passes over up to as many empty levels that are spread over fewer than ten atoms.", "run_times": ["r²SCAN and HSE06 on the channel's crystal in our DFT code (8 atoms): 44 s on 16 vCPUs (Intel Xeon).", "melt, quench and vibrations of the glass with PET-MAD, 6 runs (132 atoms): 2,167 to 2,276 s each on 4 vCPUs (AMD EPYC).", "r²SCAN relaxation of the glass in our DFT code, 6 runs (132 atoms): 111 to 925 s each on 16 vCPUs (AMD EPYC, Intel Xeon).", "levels of the glass in our DFT code, once with HSE06 and twice with dielectric-dependent PBE0, 6 runs (132 atoms): 323 to 548 s each on 16 vCPUs (AMD EPYC).", "melt and quench of the insulator on the channel with PET-MAD, 10 runs (264 atoms): 1,335 to 1,858 s each on 16 vCPUs (AMD EPYC).", "r²SCAN relaxation of the stack in our DFT code, 10 runs (264 atoms): 199 to 702 s each on 16 vCPUs (AMD EPYC, Intel Xeon)."]}